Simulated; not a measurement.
{"formula": "Cs2Ni2PtSe4", "space_group": "Fmmm", "property": "electric field gradients and quadrupole couplings", "method": {"name": "r²SCAN+rVV10", "program": "our DFT code", "known_error": "In our tests on 74 crystals, 83 quadrupole couplings of various elements lay typically 10% from the measured ones, and within 25% four times in five, though small ones can be far off."}, "notes": ["The gradients are for atoms at rest. Vzz is the tensor's principal value of largest size. A coupling is the size of eQVzz/h, for the isotope's tabulated quadrupole moment Q (Stone, IAEA, INDC(NDS)-0833, 2021).", "Spin–orbit coupling is left out, which can move the gradients at and beside Pt. In our tests it moved some heavy elements' by next to nothing, and Bi's in Bi₂Se₃ by over half.", "The gradient at Ni is less sure than the known error says. In our repeats of gradients over 0.3 × 10²¹ V/m² that passed our other checks, our DFT code's and VASP's sizes differed by over a quarter at 17 of 48 sites of Ni and 12 of 44 of Ir, against 4% of all others."], "caution": "Some of these results are doubtful; see the notes after them.", "values": {"sites": {"Cs": {"Vzz_1e21_V_per_m2": -4.82, "asymmetry": 0.89, "Vzz_axis": "along b (towards a neighbouring Se)", "isotope": "133Cs", "quadrupole_coupling_size_MHz": 0.4, "highest_NQR_line_MHz": 0.078}, "Ni": {"Vzz_1e21_V_per_m2": -13.0, "asymmetry": 0.31, "isotope": "61Ni", "quadrupole_coupling_size_MHz": 50.9, "highest_NQR_line_MHz": 25.9}, "Pt": {"Vzz_1e21_V_per_m2": null}, "Se": {"Vzz_1e21_V_per_m2": 7.12, "asymmetry": 0.44}}}, "structure": {"cell": {"a": 6.149, "b": 11.07, "c": 14.02}, "sites": [["Cs", "8i", 0, 0, 0.3436], ["Ni", "8e", 0.25, 0.25, 0], ["Pt", "4a", 0, 0, 0], ["Se", "16m", 0, 0.174, 0.1098]], "relaxed_in": "r²SCAN+rVV10", "starting_structure": "a calculated one from the Open Quantum Materials Database"}, "ground_state": {"method": "r²SCAN+rVV10", "program": "our DFT code", "energy_above_hull_meV_per_atom": 1, "magnetic_order": "none"}, "notes_on_the_results": {"notes": ["In 10²¹ V/m², Vzz comes out as −9.66 (asymmetry 0.76) at Pt. That isn't given as a value, since it's what is left of large parts that cancel, on which our codes have disagreed.", "Where the asymmetry is near 1, Vzz's sign and axis say little.", "The remaining notes are on the crystal's structure and ground state.", "At its size, the gap in r²SCAN+rVV10 is typically 20 to 40% too narrow, by our tests, and can be under half the real one."]}, "run_times": {"this_property": ["Our DFT code, r²SCAN+rVV10 single point with electric field gradients (9 atoms, 192 k-points): 40 s on 4 vCPUs (Intel Xeon)."]}}